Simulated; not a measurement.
{"property": "adsorption energy", "adsorbate": "ZrCl4", "adsorbate_name": "zirconium tetrachloride", "adsorbate_formula": "Cl4Zr", "surface": "bare Pd(111)", "series": ["Adsorption of compounds of Zr on bare Pd(111), changing the ligands", "Adsorption of the compounds MCl4 on bare Pd(111), changing the central atom M", "Adsorption of ZrCl4 on the close-packed faces of bare metals, changing the metal"], "definition": "The energy of the slab with one adsorbate, less those of the relaxed clean slab and the free adsorbate, so that a negative one means binding. It has no zero-point, thermal or spin–orbit term.", "method": "Plane-wave PAW DFT, with a dipole correction and Gaussian smearing of 0.2 eV, extrapolated to none. r²SCAN+rVV10 relaxed the slabs at a cutoff of 570 eV with a shifted 2×2 mesh, and their energies are single points with a shifted 3×3 mesh. rev-vdW-DF2 and vdW-DF2 each relaxed the lowest structure and its references again, with no search of its own (so a looser form may be lower in it) and with the slab scaled to its own lattice, at 510 eV (570 for vdW-DF2). The free adsorbate is in a box, at Γ with 0.01 eV of smearing. The DFT code's cutoffs are the middle of a smooth edge, and its single points have its search for lower electronic states. The slab's runs have no spin, though r²SCAN+rVV10 would lower the clean one's free energy at this smearing by 0.43 eV by making it magnetic, which is probably an artefact.", "slab": "The slab was cut from the bulk crystal, with 4 atomic layers. The lowest 2 are held at the bulk's places. Its cell has 64 Pd, and one adsorbate on one side, which is 0.95 per nm².", "search": "The learned potential PET-MAD with D3 and another learned potential proposed poses from 208 starts and 48 further moves. DFT took a few steps in 10 trials, and went on to relax 3. The search was for the whole molecule, and didn't look for its reactions, whose products may lie much lower. Starts were put in contact, so a barrier may lie between the gas and a structure here.", "known_errors": "Against 16 measured energies of NH₃ and small organic molecules on Cu, Ag, Au and Pt, r²SCAN+rVV10 failed our check. It missed them by 0.22 eV on average (31% of their mean), always binding too strongly, and changes between like cases by 0.22 eV (42%). The other methods' errors in the energies were 11% in rev-vdW-DF2, 34% in vdW-DF2 and 55% in RPBE (4 cases). None of those adsorbates had Cl or Zr. Against the RPA on its own structures, on Cu, Ru, Mo and TiN, r²SCAN+rVV10 bound molecules more strongly by 0.42 eV on average (44%, in 38 cases), and atoms and radicals by 0.45 eV (12%, in 17). rev-vdW-DF2 did so by 21% and 13%. In 70 random cases, two searches that were at least as thorough as this one differed by over 0.05 eV in five (by up to 1.2 eV, or about 50%), and in a sixth only one of them found a minimum with the molecule whole. So a lower structure is missed in a few per cent or more. In 25 cases, 1.3 to 2 times the area moved the energy by 0.02 eV on average (1%), and 0.19 at most. On ten metallic faces two more held layers moved CO's and O's energies by 0.06 eV on average (2%), and by 0.13 at most.", "adsorption_energy_eV": {"r²SCAN+rVV10": -2.39, "rev-vdW-DF2": -1.93, "vdW-DF2": -0.96}, "agreement": "The 3 functionals agree on the sign. They span 1.43 eV, or 60% of r²SCAN+rVV10's value.", "log10_of_the_desorption_rate_per_s": {"about": "Only an estimate, which takes the binding energy for the barrier. Its prefactor of 1e16 per second is assumed, and could be off by two or three powers of ten. Each 0.1 eV of error in the energy is about another, and r²SCAN+rVV10 mostly binds too strongly, so the true rate is probably higher, and may lie outside the range. A reaction may come first.", "150 °C": {"r²SCAN+rVV10": -12, "range_over_the_functionals": [-12, 5]}, "300 °C": {"r²SCAN+rVV10": -5, "range_over_the_functionals": [-5, 8]}}, "in_r²SCAN+rVV10": {"geometry": {"about": "A bond here is a distance within 0.4 Å of the sum of two covalent radii, or 0.3 Å with H.", "binding": "Its Zr is bonded to 3 Pd of the surface; 3 of its Cl are each bonded to 1 Pd of the surface.", "bonds_to_the_surface": {"adsorbate Zr (which had bonds to 4 Cl) to surface Pd": {"ang": [2.78, 2.78, 2.78], "bond_index_ICOBI": [0.38, 0.38, 0.38]}, "adsorbate Cl (which had bonds to 1 Zr) to surface Pd": {"ang": [2.41, 2.41, 2.41], "bond_index_ICOBI": [0.25, 0.24, 0.24]}}, "height_of_its_lowest_Zr_over_the_outermost_Pd_ang": 2.28, "its_most_changed_bonds_free_and_adsorbed_ang": {"Zr–Cl": [[2.323, 2.503], [2.323, 2.5], [2.323, 2.499], [2.324, 2.373]]}, "largest_move_in_the_slab_but_for_H_ang": {"Pd": 0.08}, "shortest_distance_to_its_periodic_images_ang": 6.66}, "parts_of_the_energy_eV": {"straining_the_slab": 0.05, "straining_the_adsorbate": 1.54, "joining_the_two_in_those_shapes": -3.98}, "rVV10's_term_within_the_whole_eV": -0.73, "bader_charges_e": {"net_on_the_adsorbate's_atoms": -0.02, "at_its_closest_bonds_before_and_after": {"adsorbate Zr (which had bonds to 4 Cl)": [2.35, 2.18], "adsorbate Cl (which had bonds to 1 Zr)": [-0.59, -0.54], "surface Pd": [-0.03, -0.14]}}, "dipole_of_the_free_adsorbate_debye": 0.01, "work_function_clean_and_covered_eV": [5.33, 5.9], "d_band_centre_of_the_clean_site_from_the_fermi_level_eV": {"Pd": -1.82}, "vibrations": {"about": "Harmonic and unscaled. The slab is fixed but for atoms bonded to the adsorbate (unless 6.5 or more times as heavy as their partner), so some modes are partly the slab's. The zero-point change is with all of it fixed. The adsorbed list has only modes with over 12% of their kinetic energy on the adsorbate. Modes against the surface are rough, and those under 100 cm⁻¹ aren't listed.", "free_per_cm": [425, 423, 422, 373, 105, 104, 104], "adsorbed_per_cm": [369, 281, 280, 250, 227, 224, 223, 141, 137, 114, 114, 114, 100], "change_of_zero_point_energy_on_adsorption_eV": 0.01}, "other_relaxed_structures": [{"binding": "Its Zr is bonded to 4 Pd of the surface; 4 of its Cl are each bonded to 1 Pd of the surface.", "closest_bonds": ["adsorbate Zr (which had bonds to 4 Cl) to surface Pd, 2.41 Å", "adsorbate Zr (which had bonds to 4 Cl) to surface Pd, 2.85 Å"], "energy_from_the_same_zero_eV": -2.38}, {"binding": "Its Zr is bonded to 3 Pd of the surface; 3 of its Cl are each bonded to 1 Pd of the surface.", "closest_bonds": ["adsorbate Zr (which had bonds to 4 Cl) to surface Pd, 2.47 Å", "adsorbate Zr (which had bonds to 4 Cl) to surface Pd, 2.91 Å"], "energy_from_the_same_zero_eV": -2.34}], "structure": {"about": "In Å, from the slab's nearest atom, with z along the outward normal.", "cell_ang": [[11.004, 0.0, 0.0], [-5.502, 9.529, 0.0], [0.0, 0.0, 28.0]], "adsorbate": ["Zr -2.74 1.58 2.21", "Cl -4.92 0.36 2.32", "Cl -0.58 0.33 2.32", "Cl -2.77 4.08 2.32", "Cl -2.74 1.58 4.59"], "nearest_atoms_of_the_slab": ["Pd 0.00 0.00 0.00", "Pd -5.48 0.00 0.00", "Pd -2.74 4.75 0.00", "Pd -4.12 2.38 -0.07", "Pd -2.74 0.00 -0.07", "Pd -1.37 2.38 -0.07", "Pd -6.87 2.39 -0.08", "Pd -5.51 4.76 -0.08", "Pd 1.40 2.39 -0.08", "Pd -1.37 -2.40 -0.08", "Pd 0.03 4.76 -0.09", "Pd -4.11 -2.40 -0.09"]}}, "as_the_other_functionals_relaxed_it": {"rev-vdW-DF2": {"lattice_longer_by_percent": 0.6, "bond_from_its_Zr_to_Pd_ang": 2.8}, "vdW-DF2": {"lattice_longer_by_percent": 5.1, "bond_from_its_Zr_to_Pd_ang": 2.95}}, "orbital_levels_from_the_vacuum_eV": {"about": "An empty level within 1.2 eV of the vacuum is left out.", "r²SCAN+rVV10": {"free_adsorbate": {"highest_filled": -8.67, "lowest_empty": -3.37}}}, "runs_below": "They are those on the slab with its adsorbate, and any that ran out of memory. The references' had like inputs, and are left out with their warnings. The first steps were stopped after six on purpose, which the DFT code can call a failure.", "run_times": ["relaxations with a learned potential, and not DFT (69 atoms): 23 s on one shared H100.", "search for poses with the learned potential PET-MAD-S 1.6.0 and D3 (69 atoms): 542 s on 16 vCPUs (Intel Xeon).", "r²SCAN+rVV10 first steps from several poses in the DFT code, 3 runs (69 atoms): 354 to 824 s each on 8 vCPUs (AMD EPYC).", "r²SCAN+rVV10 forces at displaced structures, for vibrations, in the DFT code (69 atoms): 3,430 s on 8 vCPUs (AMD EPYC).", "run in the DFT code that needed more memory: 510 s on 8 vCPUs (AMD EPYC).", "r²SCAN+rVV10 single point (69 atoms): 568 s on 16 vCPUs (Intel Xeon).", "r²SCAN+rVV10 single point, 2 runs (69 atoms): 399 to 575 s each on 8 vCPUs (AMD EPYC).", "rev-vdW-DF2 relaxation (69 atoms): 123 s on 8 vCPUs (AMD EPYC).", "rev-vdW-DF2 single point (69 atoms): 112 s on 8 vCPUs (AMD EPYC).", "vdW-DF2 relaxation (69 atoms): 417 s on 8 vCPUs (Intel Xeon).", "vdW-DF2 single point (69 atoms): 75 s on 16 vCPUs (Intel Xeon)."]}